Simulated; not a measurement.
{"step": "CH3CH2OH* → CH3CH2O* + H*", "covered_by": "PF3*, 3 in the cell, or 3.0 a nm²", "face": "Rh(111)", "about": "Part of a network of reactions for the thermal atomic layer deposition of Rh on itself. The slab was cut from the crystal at rev-vdW-DF2's lattice (a = 3.811 Å), and is 6.6 Å thick, with its lowest 50% of atoms held. In rev-vdW-DF2's tests of this slab with Cl, CO and an adatom, a finer k-mesh than the energies' moved an energy of adsorption by up to 0.01 eV (0.6%), a wider cell (where the site was the same) by 0.04 eV (2.1%), and more held layers by 0.06 eV (3.0%), where the percentages are of those energies' mean size. The clean slab has no moment in rev-vdW-DF2, but r²SCAN+rVV10 has a magnetic state that is 3 meV an atom lower, which isn't used.", "method": "Plane-wave PAW DFT in our DFT code. rev-vdW-DF2 made the structures and vibrations, from starts that learned potentials proposed, and r²SCAN+rVV10, optB88-vdW and RPBE are single points on those structures. optB88-vdW is close kin to rev-vdW-DF2, so their agreement shows little. RPBE has no dispersion, so it binds large fragments too weakly, to the slab and to each other. A star marks what is adsorbed. Energies are electronic, with no zero-point energy unless they say so. PET-MAD ran with D3 dispersion. The slab is Rh64, with its lowest 32 atoms held, in a cell of 1.01 nm² by 25 Å, with a dipole correction. Its k-mesh is 2×2 shifted for structures and 3×3 shifted for energies, which are extrapolated from a Gaussian smearing of 0.2 eV. Each energy had a search for lower electronic states. rev-vdW-DF2's also tested for a magnet, and the other methods have spin only where it found one. In a bond or a structure the slab's atoms are marked (s) and the layer's (l), and z is from the slab's highest atom under the layer alone. Atoms count as bonded within 1.22 times the sum of their covalent radii plus 0.1 Å, and hollows of different stacking aren't told apart. Wavenumbers are with the slab held still, so by the reduced mass the stretch of a bond to one of its atoms is too low, by up to about half where that atom is much the lighter. The layer is held still too, so the stretch of a heavy atom's bond to one of its light atoms can be several times too low. The layer's copies are spectators, and whatever the equation names is added to them. Every structure has that same count, which stay whole on the slab but are arranged anew, and its energy is taken against the layer alone, as its own search arranged it, which needn't be the lowest way. What is added can squeeze the spectators into the rest of a small cell, which can cost more than on a wide face at this coverage. Only a metal atom that is added, bare or in a complex, may bond to spectators, and not if one of its ligands is their like. Any other bond to one counts as another species, and so as another step. Whether such a layer would form, or last at a process's temperature, isn't tested here. Each reactant and product is at its lowest found, in a cell of its own with the whole layer.", "the_layer_alone_in_rev-vdW-DF2": {"copies_by_their_bonds": {"P to 1 Rh": 3}}, "search": "The learned potential PET-MAD began 18 scans and 40 guesses with the bonds half made, tried tops in 64 further arrangements of the spectators, and refined the lowest. DFT tried 3 of its lowest paths, and a lower one may exist. Moves between sites, of the spectators too, are taken to be faster than the step.", "known_errors": ["Against 15 barriers of small molecules on Ru, Rh, Ir and NiAl, derived from measurements (three are those of functionals that match molecular beams, one of them RPBE), the mean absolute error was 0.41 eV (46% of the mean size) in rev-vdW-DF2, 0.50 (55%) in r²SCAN+rVV10, 0.35 (39%) in optB88-vdW and 0.16 (18%) in RPBE. On average rev-vdW-DF2 put the 7 from the gas 0.56 eV (77%) too low, the 5 splittings on the surface 0.29 eV (31%) too low and the 3 recombinations 0.28 eV (22%) too high. In rev-vdW-DF2, 29 differences between them of over 0.2 eV (0.87 on average) were 58% off, and 86% had the right sign. So rev-vdW-DF2 missed our pass mark (0.2 eV and 25%, with differences under 50% off and 85% right in sign). RPBE met it. Trends between faces are barely tested. No measured case had a halogen, a precursor or a large ligand, or was on Mo or a silicide.", "That check is of clean faces. Among spectators only two values were checked, water's binding among O on Ru and CO's barrier to burning among O on Rh (with 0.44 of a layer, against the measured 0.5), and the mean absolute error was 0.18 eV (20% of the mean size) in rev-vdW-DF2, 0.33 (37%) in r²SCAN+rVV10, 0.18 (21%) in optB88-vdW and 0.27 (30%) in RPBE. These are too few for a pass.", "A lower arrangement may exist. A fragment that is no step's reactant has seldom had such a start.", "Of 161 random states and tops on covered faces, a search twice as long from another seed found one lower by over 0.1 eV for 29 (18%), by 1.12 eV at most, and only a higher one for 25. It found one for 1 of the 2 that had none.", "In 14 random cases with no spin in the narrower cells, VASP's r²SCAN+rVV10 gave the saddles' heights over their two ends within 0.008 eV of this program's on average (1.0% of their mean size), and 0.04 eV at worst."], "outcome": "The top is a saddle that was converged on DFT's forces, with a negative curvature along its mode. DFT relaxations from its two sides gave the structures before and after it. Those could stop at 0.05 eV/Å, so either may be a shelf and no true minimum.", "top_above_the_reactants_eV": {"covered": {"rev-vdW-DF2": 0.84, "r²SCAN+rVV10": 0.91, "optB88-vdW": 0.89, "RPBE": 0.93, "range": "0.09 eV, 10% of their mean size (0.07 eV without RPBE)"}, "clean": {"rev-vdW-DF2": 0.8, "r²SCAN+rVV10": 0.84, "optB88-vdW": 0.85, "RPBE": 0.95}}, "top_above_the_free_molecule_eV": {"covered": {"rev-vdW-DF2": -0.03, "r²SCAN+rVV10": -0.17, "optB88-vdW": -0.09, "RPBE": 1.07, "range": "1.24 eV, 365% of their mean size (0.14 eV without RPBE)", "signs": "differ, but only by RPBE's"}, "clean": {"rev-vdW-DF2": 0.05, "r²SCAN+rVV10": -0.1, "optB88-vdW": 0.04, "RPBE": 1.0}}, "top_above_the_products_eV": {"covered": {"rev-vdW-DF2": 1.04, "r²SCAN+rVV10": 1.19, "optB88-vdW": 1.03, "RPBE": 0.94, "range": "0.25 eV, 24% of their mean size (0.16 eV without RPBE)"}, "clean": {"rev-vdW-DF2": 1.04, "r²SCAN+rVV10": 1.19, "optB88-vdW": 1.04, "RPBE": 0.97}}, "reaction_energy_eV": {"covered": {"rev-vdW-DF2": -0.19, "r²SCAN+rVV10": -0.28, "optB88-vdW": -0.14, "RPBE": -0.01, "range": "0.27 eV, 174% of their mean size (0.14 eV without RPBE)", "signs": "too near zero to tell"}, "clean": {"rev-vdW-DF2": -0.24, "r²SCAN+rVV10": -0.34, "optB88-vdW": -0.19, "RPBE": -0.02}}, "rise_of_the_top_from_the_clean_face_eV": {"rev-vdW-DF2": -0.07, "r²SCAN+rVV10": -0.06, "optB88-vdW": -0.13, "RPBE": 0.07, "range": "0.20 eV, of values near zero (0.07 eV without RPBE)", "signs": "differ, but only by RPBE's"}, "rates": {"about": "By transition-state theory, at kT/h over the highest in free energy of the top and the two sides, with no tunnelling, diffusion or count of equivalent paths. Where two fragments meet, a constant is per site, and is to be multiplied by both coverages. The adsorbate's atoms vibrate harmonically on a rigid slab, with imaginary modes and those under 50 cm⁻¹ raised to that, which understates the entropy of what is loosely bound. They leave out the layer's own vibrations and the entropy of its arrangements.", "°C": [200, 300, 400], "forward": {"rev-vdW-DF2_zero_point_change_to_the_top_eV": -0.25, "rev-vdW-DF2_prefactor_over_the_top_at_300_°C_per_s": "7.1e+12", "log10_rate_constant_per_s": {"rev-vdW-DF2": [6.4, 7.6, 8.4], "r²SCAN+rVV10": [5.7, 7.0, 8.0], "optB88-vdW": [5.9, 7.2, 8.1], "RPBE": [5.5, 6.8, 7.8], "range": [0.9, 0.8, 0.6], "range_without_RPBE": [0.7, 0.6, 0.4]}}, "backward": {"rev-vdW-DF2_zero_point_change_to_the_top_eV": -0.11, "rev-vdW-DF2_prefactor_over_the_top_at_300_°C_per_s": "2.9e+13", "log10_rate_constant_per_s": {"rev-vdW-DF2": [3.5, 5.3, 6.6], "r²SCAN+rVV10": [1.9, 4.0, 5.5], "optB88-vdW": [3.6, 5.4, 6.7], "RPBE": [4.5, 6.1, 7.3], "range": [2.6, 2.1, 1.8], "range_without_RPBE": [1.7, 1.4, 1.2]}}, "from_the_gas": {"about": "Of an ideal gas that is trapped at every collision, and then either leaves or takes this step, on 15 sites a nm². It assumes a free way to where the path begins, which may be a ready hole in the layer, so the real chance may be orders of magnitude lower.", "collisions_per_site_and_s_at_10_Pa": [12000.0, 11000.0, 10000.0], "log10_chance_per_collision_if_the_way_in_is_free": {"rev-vdW-DF2": [-1.9, -2.1, -2.2], "r²SCAN+rVV10": [-0.5, -0.9, -1.2], "optB88-vdW": [-1.2, -1.5, -1.8], "RPBE": [-13.6, -11.8, -10.5], "range": [13.1, 10.9, 9.3], "range_without_RPBE": [1.4, 1.2, 1.0]}}}, "in_rev-vdW-DF2": {"apart": {"CH3CH2OH*": "O to 1 Rh", "CH3CH2O*": "O to 3 Rh", "H*": "H to 3 Rh"}, "along_the_path": {"before": {"eV_against_the_top_on_the_structures_mesh": -0.84, "parting_O8–H9_Å": 0.98, "bonded": "O to 1 Rh"}, "top": {"eV_against_the_top_on_the_structures_mesh": 0.0, "parting_O8–H9_Å": 1.52, "bonded": "O to 1 Rh; H to 1 Rh"}, "after": {"eV_against_the_top_on_the_structures_mesh": -0.51, "parting_O8–H9_Å": 3.14, "bonded": "O to 1 Rh; H to 3 Rh"}}, "at_the_top": {"bonds_to_the_slab_Å": {"O8–Rh(s)": [2.06], "H9–Rh(s)": [1.77]}, "own_bonds_Å": {"C1–H2": 1.11, "C1–H3": 1.1, "C1–H4": 1.1, "C1–C5": 1.51, "C5–H6": 1.11, "C5–H7": 1.12, "C5–O8": 1.43}, "bader_charge_e": -0.22, "bader_charges_e": {"C1": 0.02, "H2": -0.01, "H3": 0.02, "H4": 0.02, "C5": 0.48, "H6": 0.03, "H7": -0.0, "O8": -0.9, "H9": 0.12}, "work_function_eV": {"the_layer_alone": 5.61, "with_it": 5.3}, "wavenumbers_cm-1": "862i 59 73 87 159 206 272 385 427 530 764 850 911 1009 1063 1097 1231 1310 1344 1396 1408 1423 2747 2849 2913 2982 3026", "to_the_nearest_spectators_Å": ["H7–F(l) 2.62", "H4–F(l) 2.91", "H2–P(l) 3.34"], "structure_Å": "C1 0.00 0.00 3.18; H2 -0.05 0.68 2.30; H3 -0.81 0.28 3.87; H4 0.97 0.16 3.67; C5 -0.15 -1.44 2.73; H6 -0.13 -2.13 3.59; H7 -1.13 -1.59 2.22; O8 0.92 -1.82 1.87; H9 0.63 -3.10 1.09; Rh(s) 0.85 -1.27 -0.11; Rh(s) -0.51 -3.63 -0.15; F(l) -3.49 -0.76 3.00; F(l) 2.69 2.39 2.96; P(l) -1.87 3.47 2.14"}}, "notes": ["In RPBE the reactant lies above the free molecule at this structure, so barriers and rates from that state mean little there."], "doubts": ["The barrier to getting through the layer from the gas has no estimate here, and may be what limits this step."], "run_times": ["a search for a fragment's layers with the learned potential PET-MAD (96 atoms): 1,648 s on 16 vCPUs (AMD EPYC).", "anneals by molecular dynamics, and relaxations with a learned potential, and not DFT (76 atoms): 96 s on one shared H100.", "relaxations with a learned potential, and not DFT (76 atoms): 1 s on one shared H100.", "rev-vdW-DF2 relaxation of a slab in our DFT code, 4 runs (76 atoms): 60 to 144 s each on 16 vCPUs (AMD EPYC).", "rev-vdW-DF2 single point on a slab in our DFT code, with a search for lower electronic states, 4 runs (76 to 85 atoms): 34 to 384 s each on 16 vCPUs (AMD EPYC).", "a search for a fragment's poses with the learned potential PET-MAD (73 atoms): 533 s on 16 vCPUs (AMD EPYC).", "a search for a step's saddles with the learned potential PET-MAD, 2 runs (73 to 85 atoms): 590 to 716 s each on 16 vCPUs (AMD EPYC).", "a search for a fragment's poses among spectators with the learned potential PET-MAD (85 atoms): 486 s on 16 vCPUs (AMD EPYC).", "rev-vdW-DF2 search for a saddle and its ends in our DFT code, with the learned potential PET-MAD choosing the steps (85 atoms): 965 s on 16 vCPUs (AMD EPYC).", "r²SCAN+rVV10 single point on a slab in our DFT code, with a search for lower electronic states, 2 runs (76 to 85 atoms): 152 to 227 s each on 16 vCPUs (AMD EPYC).", "optB88-vdW single point on a slab in our DFT code, with a search for lower electronic states, 2 runs (76 to 85 atoms): 82 to 132 s each on 16 vCPUs (AMD EPYC, Intel Xeon).", "RPBE single point on a slab in our DFT code, with a search for lower electronic states, 2 runs (76 to 85 atoms): 60 to 103 s each on 16 vCPUs (AMD EPYC, Intel Xeon).", "rev-vdW-DF2 force constants of an adsorbate by finite differences in our DFT code, 2 runs (85 atoms): 649 to 956 s each on 16 vCPUs (Intel Xeon)."]}